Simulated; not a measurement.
{"formula": "FeRh4Ge2", "space_group": "R-3m", "property": "plasma frequency and Fermi velocity", "method": {"name": "r²SCAN", "program": "The DFT code and BoltzTraP2 26.3.1", "known_error": "In our tests on 28 metals, its plasma frequencies missed the measured ones by 13% in the median and were mostly too high, most of all in the magnets Fe and FeSn, at 1.7 and 2.6 times the measured."}, "notes": ["BoltzTraP2 interpolated the bands from 512 irreducible k-points. The sums over the Fermi surface are at 300 K, without spin–orbit coupling. The plasma frequency is Drude's, unscreened. All electrons are taken to have one mean free path λ, which isn't calculated. Correlations that make electrons heavier are left out.", "These are the figures of the magnetic order that is given, and can change much with that order.", "The remaining notes are on the crystal's structure and ground state.", "r²SCAN can give a metal moments that are too large, or that the real one lacks, and can choose the wrong order."], "structure": {"cell": {"a": 4.143, "c": 20.378}, "sites": [["Fe", "3a", 0, 0, 0], ["Rh", "6c", 0, 0, 0.1241], ["Rh", "6c", 0, 0, 0.3739], ["Ge", "6c", 0, 0, 0.2451]], "relaxed_in": "r²SCAN", "starting_structure": "a calculated one from the Alexandria database"}, "values": {"plasma_frequency_eV": 3.93, "rms_fermi_velocity_1e5_m_per_s": 5.31, "resistivity_times_mean_free_path_1e-16_ohm_m2": 21.4, "lowest_plasma_frequency_eV": 3.66, "highest_plasma_frequency_eV": 4.06, "resistivity_times_mean_free_path_along_best_axis_1e-16_ohm_m2": 20.1, "resistivity_times_mean_free_path_along_worst_axis_1e-16_ohm_m2": 24.5, "spin_polarisation_of_current_percent": 72}, "ground_state": {"method": "r²SCAN", "program": "dft", "energy_above_hull_meV_per_atom": 0, "magnetic_order": "ferromagnetic"}, "notes_on_the_results": {"notes": ["The plasma frequency is 4.06 eV in the ab plane and 3.66 along c, with a root mean square of 3.93.", "The resistivity times λ is 20.1 × 10⁻¹⁶ Ω m² in the ab plane and 24.5 along c, with a harmonic mean of 21.4.", "The mean plasma frequency is 3.65 eV for the majority spin and 1.47 eV for the minority spin, which add in squares. In these sums the two spins have 0.14 and 0.17 states per eV and atom, with root-mean-square velocities of 7.32 and 2.68 × 10⁵ m/s. With one relaxation time, the current's spin polarisation is 72%, in favour of the majority spin."]}, "run_times": {"this_property": ["r²SCAN single point with band energies, 5 runs (7 atoms, 1,600 k-points, spin-polarised): from 11 s (bands at 98 k-points) to 27 s (bands at 320 k-points) on 16 vCPUs (AMD EPYC), summing to 1.7 min.", "BoltzTraP2, band interpolation and Boltzmann transport, 3 runs (7 atoms, 10 bands): from 32 s (512 irreducible k-points) to 35 s (213 irreducible k-points) on 4 vCPUs (AMD EPYC), summing to 1.7 min.", "Together these used 34 vCPU-minutes."]}}